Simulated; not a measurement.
{"material": "amorphous Ta₇₇Si₂₃ oxide", "nominal_atomic_percent": {"O": 70.46, "Si": 6.79, "Ta": 22.75}, "how_its_cells_were_made": "The learned potential PET-MAD-S 1.6 cooled 6 melts of about 99 atoms (starting temperature 4200 to 4400 K) at 92 to 98 K/ps, with its pressure corrected to DFT's, to 45% of their starting temperature, and then to 300 K in a few ps. VASP, in r²SCAN+rVV10 without spin, then relaxed each glass's atoms and volume at 0 K. Springs kept the hot anions from pairing. So fast a quench leaves more disorder than a real glass has, and the composition may really crystallise or unmix.", "cell": "Number 6 of 6. One cell's values scatter about the glass's.", "atoms_in_the_cell": {"O": 72, "Si": 6, "Ta": 24}, "structure": {"method": "A learned potential's quench, last relaxed in r²SCAN+rVV10 by our DFT code.", "cubic_cell_side_angstrom": 11.209, "positions_angstrom": {"O": [[3.16, 7.97, 1.11], [0.46, 2.14, 10.28], [0.89, 10.01, 3.64], [8.0, 0.44, 1.25], [3.59, 9.5, 3.66], [10.78, 11.2, 1.27], [2.91, 0.51, 4.97], [9.69, 4.96, 4.98], [9.4, 2.24, 6.39], [8.8, 2.68, 4.0], [5.08, 5.91, 1.32], [6.3, 9.22, 8.06], [1.03, 5.64, 0.93], [0.64, 10.77, 9.99], [8.66, 10.4, 8.2], [2.85, 0.89, 10.61], [4.71, 1.89, 7.1], [3.15, 9.72, 8.59], [0.71, 8.44, 8.57], [4.08, 5.28, 6.13], [0.06, 1.23, 4.92], [0.52, 4.3, 9.23], [2.37, 10.75, 1.42], [4.54, 10.25, 6.21], [6.42, 9.84, 4.39], [10.14, 6.9, 11.14], [4.79, 6.74, 3.82], [5.03, 7.56, 6.17], [2.9, 3.01, 4.95], [6.69, 3.32, 5.99], [2.5, 3.4, 7.72], [10.23, 6.56, 7.4], [8.09, 0.13, 5.74], [7.76, 6.27, 1.42], [3.11, 4.26, 2.62], [4.44, 7.08, 8.57], [0.62, 3.54, 3.73], [7.86, 7.03, 4.0], [9.91, 1.37, 8.72], [2.98, 4.25, 10.9], [10.36, 6.41, 2.56], [6.03, 8.25, 2.09], [0.53, 9.82, 6.58], [8.91, 9.87, 3.64], [4.73, 9.77, 0.0], [5.67, 1.4, 4.46], [2.13, 7.49, 3.61], [6.42, 4.6, 3.56], [6.83, 2.42, 2.25], [0.3, 3.71, 6.53], [4.26, 2.23, 1.28], [9.23, 4.08, 8.26], [8.13, 5.64, 9.94], [5.92, 3.72, 0.06], [1.35, 2.44, 1.28], [7.16, 6.05, 7.06], [10.34, 3.99, 0.13], [1.53, 5.91, 7.43], [8.19, 8.81, 6.17], [8.66, 8.98, 0.67], [10.9, 7.66, 5.2], [6.38, 7.58, 10.58], [4.93, 11.2, 2.36], [2.52, 8.02, 6.31], [8.39, 2.5, 10.59], [2.04, 5.41, 4.75], [7.04, 1.83, 8.14], [1.78, 0.67, 7.27], [5.79, 0.89, 10.78], [0.51, 8.31, 1.49], [5.57, 4.14, 8.23], [8.44, 7.85, 8.77]], "Si": [[1.17, 4.36, 7.73], [2.15, 4.04, 3.91], [6.02, 2.84, 7.37], [11.16, 6.83, 1.16], [7.91, 9.04, 7.8], [7.92, 9.93, 4.97]], "Ta": [[1.39, 10.25, 8.41], [3.33, 6.82, 4.98], [5.23, 5.88, 7.42], [1.15, 10.99, 5.14], [5.01, 8.02, 0.6], [4.81, 10.83, 4.24], [2.97, 2.02, 6.52], [8.21, 7.17, 11.1], [10.42, 3.08, 5.02], [4.24, 0.34, 0.62], [1.03, 3.89, 0.09], [4.24, 4.1, 1.02], [8.65, 5.89, 8.16], [6.92, 2.81, 4.1], [6.88, 2.14, 0.41], [8.56, 0.97, 7.45], [9.15, 10.39, 1.76], [1.15, 0.73, 0.32], [2.13, 8.91, 2.4], [4.55, 8.9, 7.45], [9.68, 6.62, 4.25], [9.96, 3.02, 9.68], [6.38, 6.38, 2.87], [0.64, 7.53, 6.94]]}}, "density": {"method": "The volume that VASP's r²SCAN+rVV10 gave after the learned potential's quench.", "known_error": "It was 4% from the measured density (root mean square) in 45 oxide glasses and dense films.", "g_per_cm3": 6.68}, "thermal_conductivity": {"method": "Calculated by the harmonic theory of Allen and Feldman, in r²SCAN+rVV10 without spin, by our plane-wave PAW DFT code. That relaxed the cell's atoms again at its volume, to 0.003 eV/Å, and found its force constants by perturbation theory, at 500 eV and Γ. They were interpolated to 4×4×4 wavevectors, with the long-ranged forces of the Born charges. A mode's diffusivity sums its couplings to the others by the heat flux, and we gave that sum's delta function a Gaussian's standard deviation of 1.1 meV, which is four spacings of the lower half of the modes. The modes have Bose–Einstein statistics, and the structure is frozen at every temperature. Anharmonicity, the long free paths of sound waves, any electrons' heat and a film's interfaces are left out.", "known_error": "It usually reads low, and it failed its check on films. For about 55 bulk oxide glasses at room temperature, it gave a median 0.8 of the measured value, and 0.65 to 1.1 for eight in ten. About a quarter of those were measured as diffusivities, which we multiplied by our own heat capacities. For 19 oxide and nitride films the median was 0.8 too, but that range was 0.5 to 1.6, and it predicted the changes between one laboratory's films no better than assuming none. In–Zn and In–Ga–Zn oxides read 0.45 to 0.75, and no oxide of Hf or Zr could be checked. Other temperatures are nearly unchecked, and the cold values can be much lower still, as Si₃N₄'s was at 100 K.", "at_300_k_w_per_m_k": 0.615, "along_x_y_and_z_at_300_k_w_per_m_k": [0.653, 0.693, 0.5], "by_temperature_w_per_m_k": {"100 K": 0.326, "150 K": 0.433, "200 K": 0.509, "250 K": 0.569, "300 K": 0.615, "400 K": 0.681, "500 K": 0.722, "600 K": 0.749}}, "dielectric_response": {"method": "Perturbation theory in r²SCAN+rVV10 by our DFT code, on a shifted 2×2×2 mesh, with the ions' part from the harmonic modes at Γ. One soft mode can dominate that part in a cell.", "known_error": "These weren't themselves checked against measurements. In 356 oxide cells both constants were a median 2% above those of a method in VASP, whose static constant erred by about 25% against measured oxides. That one was 1.6 to 1.8 times too high for five of nine films with much La or Zr, and only 0.4 to 0.6 of the four highest measured constants, those of Nb₂O₅, SrTa₂O₆, LaLuO₃ and a bismuth borate.", "electronic_dielectric_constant": 3.89, "static_dielectric_constant": 15.1, "mean_born_charges_e": {"O": -2.33, "Si": 4.06, "Ta": 5.98}}, "run_times": ["r²SCAN+rVV10 relaxation, perturbation theory with a field and Allen–Feldman sums in our DFT code (102 atoms): 543 s on 16 vCPUs (AMD EPYC)."]}